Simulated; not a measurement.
{"step": "Ru(Me-amd)(CO)2* → Ru(CO)2* + Me-amd*", "abbreviations": {"Me-amd": "N,N'-dimethylacetamidinate, C4H9N2"}, "face": "CsCl-type RuSi(110)", "about": "Part of a network of reactions for the thermal atomic layer deposition of RuSi on itself. The slab was cut from the crystal at rev-vdW-DF2's lattice (a = 2.931 Å), and is 6.3 Å thick, with its lowest 50% of atoms held and Ru and Si outermost. In rev-vdW-DF2 it had the lowest surface energy of 8 endings of 5 low-index faces that aren't polar, each in its smallest cell, at chemical potentials midway between those of the film's equilibria with its two neighbouring solids. In rev-vdW-DF2's tests of this slab with Cl, CO and an adatom, a finer k-mesh than the energies' moved an energy of adsorption by up to 0.03 eV (1.5%), a wider cell (where the site was the same) by 0.02 eV (1.1%), and more held layers by 0.04 eV (2.2%), where the percentages are of those energies' mean size. The film is taken to be this form of the crystal, though it may grow in another, or be amorphous.", "method": "Plane-wave PAW DFT in our DFT code. rev-vdW-DF2 made the structures and vibrations, from starts that learned potentials proposed, and r²SCAN+rVV10, optB88-vdW and RPBE are single points on those structures. optB88-vdW is close kin to rev-vdW-DF2, so their agreement shows little, and RPBE has no dispersion, so it binds large fragments too weakly. A star marks what is adsorbed. Each fragment is alone in its cell on a clean face, where a film that grows is crowded and rough. Energies are electronic, with no zero-point energy unless they say so. The slab is Ru56Si56, with its lowest 56 atoms held, in a cell of 1.70 nm² by 25 Å, with a dipole correction. Its k-mesh is 2×2 shifted for structures and 3×3 for energies, which are extrapolated from a Gaussian smearing of 0.2 eV. Each energy had a search for lower electronic states. rev-vdW-DF2's also tested for a magnet, and the other methods have spin only where it found one. Wavenumbers are with the slab held still, so by the reduced mass the stretch of a bond to one of its atoms is too low, by up to about half where that atom is much the lighter. Reactants and products are each at their lowest found, and apart, from runs that aren't among those timed here. Atoms count as bonded within 1.22 times the sum of their covalent radii plus 0.1 Å, and hollows of different stacking aren't told apart.", "search": "The learned potential PET-MAD began 32 scans, and refined the lowest, which it also tried at 24 other places. Another learned potential climbed from 32 copies of the lowest tops. DFT tried 4 of the lowest paths, and a lower one may exist. Moves between sites and conformers are taken to be faster than the step. One calculator jumped between all these structures, which is the likely cause of any warning on its trajectory's energy.", "known_errors": ["Against 15 barriers of small molecules on Ru, Rh, Ir and NiAl, derived from measurements (three are those of functionals that match molecular beams, one of them RPBE), the mean absolute error was 0.41 eV (46% of the mean size) in rev-vdW-DF2, 0.50 (55%) in r²SCAN+rVV10, 0.35 (39%) in optB88-vdW and 0.16 (18%) in RPBE. On average rev-vdW-DF2 put the 7 from the gas 0.56 eV (77%) too low, the 5 splittings on the surface 0.29 eV (31%) too low and the 3 recombinations 0.28 eV (22%) too high. In rev-vdW-DF2, 29 differences between them of over 0.2 eV (0.87 on average) were 58% off, and 86% had the right sign. So rev-vdW-DF2 missed our pass mark (0.2 eV and 25%, with differences under 50% off and 85% right in sign). RPBE met it. Trends between faces are barely tested. No measured case had a halogen, a precursor or a large ligand, or was on Mo or a silicide.", "In all 26 whole reactions that were checked against tabulated enthalpies (of metal halides, carbonyls and RuO₄), all four methods put the way from the gaseous precursor to the film too far uphill, by a mean 1.6 to 1.9 eV a molecule (47% to 57% of the mean size). Their spread doesn't show this error, and how it's shared among the steps is unknown.", "A random 162 steps were searched again on PET-MAD alone, about three times as hard and from another seed. In rev-vdW-DF2 its top was over 0.1 eV lower (about 14% of a typical barrier) in 24, and that much higher in 11. Only 10 of the lower ones were converged saddles that lead to the products, and those were at most 0.5 eV lower.", "As a test of the program alone, VASP made r²SCAN+rVV10 single points on the same structures for 1099 steps of smaller fragments without spin. Its barriers differed from our DFT code's by a mean 0.004 eV (0.6% of their mean size), and by at most 0.03."], "outcome": "The top is a saddle that was converged on DFT's forces, with a negative curvature along its mode. DFT relaxations from its two sides gave the structures before and after it. Those could stop at 0.05 eV/Å, so either may be a shelf and no true minimum.", "top_above_the_reactants_eV": {"rev-vdW-DF2": 0.61, "r²SCAN+rVV10": 0.58, "optB88-vdW": 0.42, "RPBE": 0.37, "range": "0.24 eV, 48% of their mean size (0.19 eV without RPBE)"}, "reaction_energy_eV": {"rev-vdW-DF2": 0.17, "r²SCAN+rVV10": 0.13, "optB88-vdW": 0.18, "RPBE": -0.06, "range": "0.24 eV, 178% of their mean size (0.05 eV without RPBE)", "signs": "differ, but only by RPBE's"}, "rates": {"about": "By transition-state theory, at kT/h over the highest in free energy of the top and the two sides, with no tunnelling, diffusion or count of equivalent paths. Where two fragments meet, a constant is per site, and is to be multiplied by both coverages. The adsorbate's atoms vibrate harmonically on a rigid slab, with imaginary modes and those under 50 cm⁻¹ raised to that, which understates the entropy of what is loosely bound.", "°C": [200, 300, 400], "forward": {"rev-vdW-DF2_zero_point_change_to_the_top_eV": -0.01, "rev-vdW-DF2_prefactor_over_the_top_at_300_°C_per_s": "2.2e+13", "log10_rate_constant_per_s": {"rev-vdW-DF2": [6.9, 8.1, 8.9], "r²SCAN+rVV10": [7.2, 8.3, 9.1], "optB88-vdW": [8.9, 9.8, 10.3], "RPBE": [9.5, 10.2, 10.7], "range": [2.6, 2.1, 1.8], "range_without_RPBE": [2.0, 1.7, 1.4]}}, "backward": {"rev-vdW-DF2_zero_point_change_to_the_top_eV": 0.01, "rev-vdW-DF2_prefactor_over_the_top_at_300_°C_per_s": "2.8e+12", "log10_rate_constant_per_s": {"rev-vdW-DF2": [7.6, 8.4, 9.0], "r²SCAN+rVV10": [7.5, 8.3, 9.0], "optB88-vdW": [9.7, 10.2, 10.6], "RPBE": [7.7, 8.6, 9.1], "range": [2.2, 1.9, 1.6], "range_without_RPBE": [2.2, 1.9, 1.6]}}}, "in_rev-vdW-DF2": {"apart": {"Ru(Me-amd)(CO)2*": "Ru to 2 Ru and 2 Si; N to 1 Ru (×2); C to 1 Ru", "Ru(CO)2*": "Ru to 2 Ru and 2 Si; C to 1 Ru", "Me-amd*": "N to 1 Ru (×2)"}, "along_the_path": {"before": {"eV_against_the_top_on_the_structures_mesh": -0.07, "parting_Ru1–N12_Å": 2.29, "bonded": "Ru to 2 Ru and 2 Si; N to 1 Ru; N to 1 Si"}, "top": {"eV_against_the_top_on_the_structures_mesh": 0.0, "parting_Ru1–N12_Å": 2.66, "bonded": "Ru to 2 Ru and 2 Si; N to 1 Ru; N to 1 Si"}, "after": {"eV_against_the_top_on_the_structures_mesh": -0.13, "parting_Ru1–N12_Å": 3.28, "bonded": "Ru to 2 Ru and 2 Si; N to 1 Ru; N to 1 Si"}}, "at_the_top": {"bonds_to_the_slab_Å": {"Ru1–Si(s)": [2.27, 2.39], "Ru1–Ru(s)": [2.79, 2.86], "N6–Ru(s)": [2.17], "N12–Si(s)": [1.85]}, "own_bonds_Å": {"C2–N6": 1.47, "N6–C7": 1.32, "C7–C8": 1.51, "C7–N12": 1.37, "N12–C13": 1.47, "Ru1–C17": 1.9, "C17–O18": 1.16, "Ru1–C19": 1.91, "C19–O20": 1.16}, "bader_charge_e": -1.25, "bader_charges_e": {"Ru1": -0.12, "C2": 0.31, "N6": -1.09, "C7": 1.01, "C8": 0.02, "N12": -1.35, "C13": 0.32, "C17": 0.85, "O18": -1.13, "C19": 0.83, "O20": -1.13}, "work_function_eV": {"clean": 5.13, "with_it": 4.57}, "d_band_centre_of_the_bonded_atoms_when_clean_eV": -1.32, "largest_move_of_a_slab_atom_Å": 0.8, "wavenumbers_cm-1": "27 39 57 63 76 87 106 111 120 132 147 164 168 214 238 271 282 320 343 382 391 417 438 450 468 478 528 568 628 815 963 1002 1024 1073 1092 1106 1128 1152 1328 1355 1386 1407 1410 1429 1432 1445 1455 1462 1514 1901 1943 2913 2926 2954 2989 2996 3009 3012 3024 3084", "structure_Å": "Ru1 0.00 0.00 1.71; C2 -4.76 0.74 2.87; H3 -5.69 0.18 3.09; H4 -4.37 1.16 3.81; H5 -5.02 1.58 2.22; N6 -3.78 -0.13 2.21; C7 -3.02 -0.87 2.99; C8 -3.24 -0.90 4.48; H9 -2.84 0.02 4.94; H10 -4.31 -0.95 4.73; H11 -2.73 -1.74 4.95; N12 -2.00 -1.59 2.46; C13 -1.39 -2.70 3.22; H14 -0.65 -3.18 2.58; H15 -0.88 -2.35 4.13; H16 -2.16 -3.45 3.48; C17 1.27 -0.83 2.85; O18 2.05 -1.30 3.58; C19 -0.77 1.44 2.69; O20 -1.28 2.22 3.39; Si(s) 1.21 0.76 -0.05; Si(s) -1.62 -1.40 0.65; Ru(s) 1.07 -1.93 -0.11; Ru(s) -1.36 1.64 -0.09; Ru(s) -3.72 -0.23 0.04"}}, "notes": ["Whatever has over nine atoms other than H is in a wider cell than the rest. Each energy is taken against its own cell's clean slab."], "doubts": ["Some of these results are doubtful; see the notes after them."], "notes_on_the_results": {"doubts": ["On a rigid slab the saddle has no imaginary mode, so its lowest one is left out of the rates.", "The top moves an atom of the slab by 0.8 Å, so it doesn't simply lie on the face as that was cut."]}, "run_times": ["a search for a fragment's poses with the learned potential PET-MAD (132 atoms): 920 s on 16 vCPUs (AMD EPYC).", "a search for a step's saddles with the learned potential PET-MAD (132 atoms): 2,589 s on 16 vCPUs (Intel Xeon).", "rev-vdW-DF2 search for a saddle and its ends in our DFT code, with the learned potential PET-MAD choosing the steps, 2 runs (132 atoms): 1,523 to 4,017 s each on 16 vCPUs (Intel Xeon).", "rev-vdW-DF2 relaxation of a slab in our DFT code (112 atoms): 51 s on 16 vCPUs (AMD EPYC).", "rev-vdW-DF2 single point on a slab in our DFT code, with a search for lower electronic states, 3 runs (112 to 132 atoms): 32 to 483 s each on 16 vCPUs (AMD EPYC).", "r²SCAN+rVV10 single point on a slab in our DFT code, with a search for lower electronic states, 2 runs (112 to 132 atoms): 232 to 280 s each on 16 vCPUs (AMD EPYC).", "optB88-vdW single point on a slab in our DFT code, with a search for lower electronic states, 2 runs (112 to 132 atoms): 64 to 85 s each on 16 vCPUs (AMD EPYC).", "RPBE single point on a slab in our DFT code, with a search for lower electronic states, 2 runs (112 to 132 atoms): 51 to 75 s each on 16 vCPUs (AMD EPYC).", "searches for saddles and their ends with a learned potential, and not DFT (132 atoms): 55 s on one shared H100.", "rev-vdW-DF2 force constants of an adsorbate by finite differences in our DFT code, 4 runs (132 atoms): 797 to 2,215 s each on 16 vCPUs (AMD EPYC, Intel Xeon)."]}